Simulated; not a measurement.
{"formula": "Na3Si17", "space_group": "Fd-3m", "property": "sound speeds, the Debye temperature, and rough estimates of the thermal conductivity", "method": {"name": "Christoffel's equation for sound, starting from the crystal as relaxed in BLYP", "program": "dft", "in_general": "The elastic constants, from strained cells in the ground state's own method, give the speeds and the Debye temperature. Cahill's model gives the conductivity of a glass, and Slack's formula a rough one for the crystal, with no scattering calculated and the anharmonicity guessed from Poisson's ratio. In our test on 51 measured crystals, with r²SCAN's elastic constants, Slack's was typically off by a factor of 2.6, either way. The ground state's own program gives the stresses. Our own scripts fit the elastic constants to them, and apply the published formulas."}, "caution": "Some of these results are doubtful; see the notes after them.", "values": {"longitudinal_sound_speed_of_a_polycrystal_in_km/s": null, "shear_sound_speed_of_a_polycrystal_in_km/s": null, "Debye_mean_of_the_sound_speeds_in_km/s": null, "highest_sound_speed_in_any_direction_in_km/s": null, "lowest_sound_speed_in_any_direction_in_km/s": null, "acoustic_impedance_of_a_polycrystal_in_MRayl": null, "Debye_temperature_from_the_elastic_constants_in_K": null, "least_lattice_thermal_conductivity_at_300_K_by_Cahill's_model_in_W/(m_K)": null, "lattice_thermal_conductivity_at_300_K_by_Slack's_formula_in_W/(m_K)": null}, "structure": {"origin_choice": 2, "cell": {"a": 14.989}, "sites": [["Na", "8a", 0.125, 0.125, 0.125], ["Na", "16d", 0.5, 0.5, 0.5], ["Si", "8b", 0.375, 0.375, 0.375], ["Si", "32e", 0.2822, 0.2822, 0.2822], ["Si", "96g", 0.0673, 0.0673, 0.871]], "relaxed_in": "BLYP", "starting_structure": "a measured one from the Crystallography Open Database"}, "notes_on_the_results": {"notes": ["Sound, from the elastic constants by the DFT code's BLYP: there are no speeds to give.", "Stiffness: a strain of about 2% moves atoms by up to 0.61 Å, too far for the stresses to be taken as linear in it, so there are no reliable elastic constants. The crystal is very soft along that motion, or unstable. Atoms of the site Na1 move furthest, one of them roughly along b, under the strain ε₂ = +2%, ε₅ = −3%.", "A linear fit to the stresses all the same gives, in GPa, C₁₁ = 117, C₁₂ = 32.8, C₄₄ = 42.4 (atoms relaxed under strains of about 2%). Hill's mean of those gives a bulk modulus of 60.9 GPa and a shear modulus of 42.3 GPa. These numbers may be far off, and don't count as results."]}, "run_times": {"this_calculation": ["BLYP relaxation in a fixed cell for the elastic constants, 2 runs (40 atoms, 7×7×7 k-mesh): 2.6 min (10 steps) and 3.2 min (13 steps) on 16 vCPUs (AMD EPYC)."]}}